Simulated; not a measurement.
{"formula": "PbO", "space_group": "Pbcm", "property": "self-trapping of a carrier as a small polaron", "of": {"carrier": "electron"}, "method": {"name": "r²SCAN+rVV10 supercell at one k-point, searched from several distortions in PBEsol, with the carrier's self-interaction avoided by taking its energy from an orbital of the distorted, neutral cell and its forces from a run with a twentieth of it", "program": "VASP 6.6.1, with our DFT code for the permittivities", "known_error": "In 34 cases in oxides and halides, of which only three were free holes, it agreed with measurement on whether a carrier traps itself."}, "notes": ["A starting distortion around a single atom was calculated for Pb, and for no other element.", "The values leave out spin–orbit coupling.", "The remaining notes are on the crystal's structure and ground state.", "The crystal's relaxation began in space group Pca2_1 with 8 atoms in the primitive cell, and ended within 0.03 Å of the higher symmetry of space group Pbcm.", "The gap in r²SCAN+rVV10 is typically 20 to 30% too narrow, by our tests.", "With spin–orbit coupling a gap in r²SCAN+rVV10 is usually too narrow, so it needn't be nearer the real one than the gap without."], "structure": {"cell": {"a": 5.93, "b": 5.508, "c": 4.706}, "sites": [["Pb", "4d", 0.2298, 0.0109, 0.25], ["O", "4d", 0.1329, 0.407, 0.25]], "relaxed_in": "r²SCAN+rVV10", "starting_structure": "a calculated one from the Materials Project"}, "values": {"trapping_energy_eV": 0.0}, "ground_state": {"method": "r²SCAN+rVV10", "program": "our DFT code", "energy_above_hull_meV_per_atom": 0, "magnetic_order": "none"}, "notes_on_the_results": {"notes": ["The supercell has 64 atoms, and its images lie 11.1 Å apart. In that cell, at one mean-value k-point, away from Γ, VASP relaxed three starting distortions with PBEsol, in which none bound the electron, and then the likeliest of them with r²SCAN+rVV10. In r²SCAN+rVV10, at that k-point, the undistorted cell's lowest empty orbital is 65% on Pb and 35% on O, counting only what lies within spheres about the atoms, which would miss much of it if it is s-like.", "No self-trapped electron was found. From the likeliest starting structure it spread too far to count as localised in both functionals, even when the forces that it exerts on the atoms were artificially increased. So the trapping energy is given as 0. A large polaron, wider than the cell, isn't ruled out."]}, "run_times": {"this_property": ["Our DFT code, r²SCAN single point, 2 runs (8 atoms): 5 s (72 k-points) and 8 s (240 k-points) on 4 vCPUs (AMD EPYC 9R45).", "Our DFT code, r²SCAN single point with band energies, 3 runs (8 atoms, 72 k-points): from 6 s (bands at 15 k-points) to 11 s (bands at 91 k-points) on 4 vCPUs, summing to 27 s.", "Our DFT code, r²SCAN single point with band energies (8 atoms, 72 k-points, bands at 49 k-points): 4 s on 16 vCPUs (AMD EPYC).", "Our DFT code, r²SCAN DFPT Γ-point phonons, permittivity and Born charges with their ground state (8 atoms, 96 k-points, further k-points of its own for the field's response): 1.8 min on 4 vCPUs (Intel Xeon Platinum 8375C).", "Our DFT code, r²SCAN DFPT Γ-point phonons with their ground state (8 atoms, 384 k-points): 72 s on 4 vCPUs (AMD EPYC 9R45)."]}}